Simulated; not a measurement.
{"defect": "Si in place of Ga", "passivant": "H", "place": "3.6 Å into the GaN from interface 1, the Ga face, (0001), of GaN under Al₀.₂₅Ga₀.₇₅N", "stack": "Al₀.₂₅Ga₀.₇₅N on GaN(0001)", "series": ["H beside an impurity on one Ga site of GaN (at Ga127) in a stack of Al₀.₂₅Ga₀.₇₅N on GaN(0001), by the impurity"], "model": "The clean cell has 320 atoms and is 12.7 × 11.0 Å in the plane. It repeats 13 Å of GaN and 13 Å of Al₀.₂₅Ga₀.₇₅N, with no vacuum. The cell is a coherent (0001) superlattice of 13 Å of GaN and 13 Å of Al₀.₂₅Ga₀.₇₅N, with GaN's r²SCAN lattice constant in the plane (a = 3.184 Å). The Al₀.₂₅Ga₀.₇₅N is stretched by 0.7%. An alloy is ordered, so that each site's four neighbours have their sublattice's mean composition, and its band edges differ somewhat from a random one's. The stack has no carriers to screen its interfaces' polarisation charges, so each layer has a field, and there is no electron gas. It was built from the ideal lattices, and r²SCAN relaxed its atoms and its period.", "method": "Plane-wave PAW DFT in our DFT code, with waves that fade out about a cutoff of 510 eV and end at 561, the one k-point (¼, ¼, ¼) and 0.01 eV of Gaussian smearing. The meta-GGA r²SCAN and the screened hybrid HSE06 each relaxed all the atoms, at a fixed lattice. The learned potential PET-MAD, which knows no charge, relaxed 52 starts of the bare defect and 88 with the passivant, and proposed their forms. Rough neutral single points, and then the relaxed states' orbitals, suggested which charges could be stable with the Fermi level between about -0.3 and 3.5 eV on HSE06's scale below. No charge past ±4 was tried, nor past ±2 in a cell that differs from the clean one only by an O atom or an added H. r²SCAN relaxed the likeliest forms, and any that were built by rule, with the charge +1 or 0 when bare and +2, +1 or 0 with the passivant. In each charge that the bare defect or the passivated one held, it also relaxed any new form among the lowest two that another learned potential found from those forms and 32 or more distortions. For the bare and the passivated defect that search had two rounds, whose starts and forms are counted together, repeats included. The second had more and other distortions, and handed up to twice as many forms to r²SCAN. HSE06 relaxed the lowest of them, and further starts. Each charge's lowest state was then solved again with a free spin and a search for lower electronic states. A charge counts only if it stays at the defect, and its periodic images are removed by this study's own solution of Komsa and Pasquarello's model for layered dielectrics. The single points are only of the charges that HSE06 holds. So small a cell can't show a shallow level. A layer's band edges are calculated apart, in the same functional on a k-mesh, and lined up by the potential at its inner atoms. They are the bulk material's, and lack a thin layer's confinement, though a monolayer's are those of the lone sheet. A crystal's have r²SCAN's shift from spin–orbit coupling, which nothing else has, and a glass's lie in the tails of its bands. No energy has vibrations or temperature.", "known_errors": "Against 10 measured activation energies of H₂'s reaction with dangling bonds and of the H's loss, with zero-point terms, HSE06 was 0.35 eV off on average (16% of their size). That missed our marks, but beat predicting no change between like cases. The others' mean misses were: HISS 0.36 eV (17%), r²SCAN 0.39 eV (18%). At the Si and Ge of a channel, its barriers counted from H₂ in the gas were on average 0.33 eV too low (21%), and its energies to free an H atom 0.48 eV too high (18%). Some of the measured barriers count from H₂ dissolved in the oxide, which could move that first error by 0.1 eV (6%) either way. Those are all in Si, SiGe, SiC or SiO₂, and no other material's, passivant's or step's energy was checked. r²SCAN's anharmonic X–H stretches were on average 2.6% from 12 measured ones, some of them on free surfaces. That failed our check, as it did no better between like cases than predicting no change. Against 10 measured levels of dangling bonds at Si and SiC under SiO₂, HSE06 was 0.58 eV off on average (28% of the gap). That failed our check, as it did no better between like cases than predicting no change. On Si its +1/0 levels were on average 0.31 eV too low (28%), and its 0/−1 levels 0.13 eV too high (12%). On SiC those of a C adatom over a second-layer C, which may not be the measured centre, were 2.01 eV too high (62%). Against 46 measured levels of main-group defects in bulk crystals, placed in the middle of such stacks' channels, HSE06 gave a value for 43, and was 0.13 eV off on average (7% of the gap). That missed our marks, but beat predicting no change between like cases. Against 24 measured levels of transition metals placed likewise, HSE06 was 0.18 eV off on average (13% of the gap). That passed our check. Against 7 measured valence offsets of heterojunctions, HSE06 was 0.12 eV off on average (23% of their size). That missed our marks, but beat predicting no change between like cases. HSE06's isotropic hyperfine couplings were a median of 22% from 9 measured ones. That missed our marks, but beat predicting no change between like cases. A 4×4 k-mesh moved r²SCAN's formation energies of seven defects by up to 0.03 eV (about 1%) in a stack on Si that is 12 Å wide, and a Si vacancy's by 0.18 eV (about 5%) in one of 11 Å. The search for forms had one round unless the method says two, and it can miss a lower one, above all in a glass. After one round, a harder search put some charge over 0.1 eV lower in r²SCAN in 18 of 70 random defects, by 0.55 eV on average (19% of those formation energies) and up to 1.3. After two, a third round did so in 8 of 50 others, by 0.47 eV on average (23% of those formation energies) and up to 1.0. A state with fewer than two unpaired electrons had our DFT code's light search for lower electronic states, and its standard one lowered none of 180 such states. In 139 defects, VASP's r²SCAN levels on the same structures differed by 0.02 eV on average (0.8% of the first layer's HSE06 gap). In 73 cases drawn at random, a wider search from another seed found a passivated form over 0.1 eV lower in r²SCAN for 21, by up to 3.44 eV (74% of its binding energy). In 69 cases, VASP's r²SCAN binding energy on the same structures differed by 0.03 eV on average (0.5%).", "notes": ["In HSE06's charge +1 the passivant is beyond a covalent bond's length from every atom of the stack.", "In HSE06's charge +2 and +1 the passivant isn't bonded to Si321, as it is in the rest. A level between the two sorts moves the passivant, which may have a barrier.", "The lone interstitial: In HSE06's charge +1 it brings the new bond N77–H321. In HSE06's charge −1 it brings the new bonds Ga81–H321, Ga88–H321 and Ga96–H321.", "Bare: None of the other charges that were tried gave HSE06 a deep level in that range. This cell can't show a shallow level.", "With the passivant: At a level outside the gap of GaN, one of the two charges would in time give its carrier to those bands. It stays at the defect here, since this thin cell's gap is wider or its own atoms hold it."], "conventions": "Edges, levels and orbitals count from each functional's own valence edge of GaN, where that layer comes nearest to the bare defect, though a lone interstitial inside that layer counts from the edge at its own place. A built-in field makes that edge vary with depth, which moves any energy that changes the charge. A binding energy is what it takes to remove the passivant, and a reaction energy is negative where passivation gives energy off. An energy at an edge or at mid-gap has the Fermi level there in GaN, and each defect in its lowest held charge. Atoms keep their numbers in the clean stack, added ones follow those, and z runs across the layers. Each near atom is at its periodic image nearest the defect, so a bond may cross the cell's edge. An IAO charge is an atom's charge in our DFT code's intrinsic atomic orbitals.", "band_edges_eV": {"HSE06": {"GaN": {"valence": 0.0, "conduction": 3.21}, "Al₀.₂₅Ga₀.₇₅N": {"valence": -0.25, "conduction": 3.47}}, "HISS": {"GaN": {"valence": 0.0, "conduction": 4.06}, "Al₀.₂₅Ga₀.₇₅N": {"valence": -0.28, "conduction": 4.32}}, "TASK": {"GaN": {"valence": 0.0, "conduction": 3.11}, "Al₀.₂₅Ga₀.₇₅N": {"valence": -0.26, "conduction": 3.42}}, "r²SCAN": {"GaN": {"valence": 0.0, "conduction": 2.36}, "Al₀.₂₅Ga₀.₇₅N": {"valence": -0.24, "conduction": 2.65}}, "G₀W₀ from HSE06, in the bulk crystal, on HSE06's scale, with no like correction to the defect's levels": {"known_error": "G₀W₀'s edges aren't shown to be better than the hybrids'. It has no vertex terms or vibrations, its gap of Si is 1.41 eV, or 26% over the 1.12 measured at room temperature, and a start from r²SCAN made seven crystals' gaps 6 to 15% narrower.", "GaN": {"valence": -0.8, "conduction": 3.11}, "Al₀.₂₅Ga₀.₇₅N": {"valence": -1.08, "conduction": 3.4}}}, "binding_energy_eV": {"against a free H atom": {"with both in charge +1": {"HSE06": -0.79, "HISS": -0.92, "r²SCAN": -0.65}, "at the valence edge": {"HSE06": 2.66, "HISS": 3.1, "r²SCAN": 2.12}, "at mid-gap": {"HSE06": 1.06, "HISS": 1.08, "r²SCAN": 0.94}, "at the conduction edge": {"HSE06": 1.11, "HISS": 1.47, "r²SCAN": 0.92}}, "against interstitial H, as found at one place 5.3 Å into the GaN": {"at the valence edge, where HSE06 gives that the charge +1": {"HSE06": -0.31, "r²SCAN": -0.31}, "at mid-gap, where HSE06 gives that the charge +1": {"HSE06": -0.31, "r²SCAN": -0.31}, "at the conduction edge, where HSE06 gives that the charge −1": {"HSE06": 0.67, "r²SCAN": 0.64}}}, "reaction_energy_at_mid-gap_eV": {"exchanging atoms with H₂ molecules": {"HSE06": 1.21, "HISS": 1.19, "r²SCAN": 1.39}}, "effect on the gap of GaN": {"bare, it has the charge +1 across the gap, as a fixed charge or an ionised donor; with the passivant, it has a deep level in the gap": ["HSE06", "HISS", "TASK", "r²SCAN"]}, "lowest_held_charges_as_the_Fermi_level_rises_through_that_gap": {"bare": {"HSE06": ["+1"], "HISS": ["+1"], "TASK": ["+1"], "r²SCAN": ["+1"]}, "passivated": {"HSE06": ["+2", "0"], "HISS": ["+2", "0"], "TASK": ["+2", "0"], "r²SCAN": ["+2", "0"]}}, "charge_transition_levels_eV": {"bare": "No deep level was found.", "passivated": {"+2/+1, which are never the lowest together in HSE06": {"HSE06": 3.46, "HISS": 4.03, "TASK": 3.14, "r²SCAN": 2.77}, "+2/0": {"HSE06": 2.38, "HISS": 2.84, "TASK": 1.95, "r²SCAN": 1.78}, "+1/0, which are never the lowest together in HSE06": {"HSE06": 1.3, "HISS": 1.66, "TASK": 0.76, "r²SCAN": 0.79}}}, "agreement_of_the_functionals": {"spread_of_the_binding_energy_at_mid-gap": "0.14 eV, or 13% of HSE06's binding energy", "all_give_the_reaction_with_the_elements_one_sign": true}, "bare_at_mid-gap_in_HSE06": [{"charge": "+1", "net_spin_moment_mu_B": 0, "atoms": [{"atom": "Si321", "bonds_angstrom": {"N101": 1.779, "N108": 1.78, "N99": 1.78, "N143": 1.788}, "bond_angles_degrees": [109.2, 109.2, 109.2, 109.8, 109.8, 109.8], "iao_charge": 1.44}], "new_bonds_angstrom": {"N99–Si321": 1.78, "N101–Si321": 1.78, "N108–Si321": 1.78, "N143–Si321": 1.79}, "largest_move_of_a_host_atom_angstrom": {"within 5 Å": 0.17, "beyond": 0.02}, "included_correction_for_periodic_images_eV": 0.1}], "passivated_in_HSE06": [{"charge": "+2", "net_spin_moment_mu_B": 0, "atoms": [{"atom": "Si321", "bonds_angstrom": {"N143": 1.756, "N101": 1.769, "N108": 1.769, "N99": 1.796}, "bond_angles_degrees": [103.4, 108.8, 108.8, 110.0, 112.7, 112.8], "iao_charge": 1.45}, {"atom": "H322", "bonds_angstrom": {"N99": 1.01}, "iao_charge": 0.25}, {"atom": "Ga83", "bonds_angstrom": {"N75": 1.875, "N71": 1.875, "N79": 1.887, "N35": 2.331}, "bond_angles_degrees": [92.2, 92.9, 92.9, 119.0, 119.1, 121.3], "iao_charge": 0.85, "iao_charge_in_the_clean_stack": 0.85}, {"atom": "N99", "bonds_angstrom": {"H322": 1.01, "Si321": 1.796, "Ga123": 2.031, "Ga119": 2.034}, "bond_angles_degrees": [101.4, 103.9, 104.0, 108.5, 118.3, 118.3], "iao_charge": -0.83, "iao_charge_in_the_clean_stack": -0.85}], "new_bonds_angstrom": {"N35–Ga83": 2.33, "N99–Si321": 1.8, "N99–H322": 1.01, "N101–Si321": 1.77, "N108–Si321": 1.77, "N143–Si321": 1.76}, "broken_bonds_angstrom": {"Ga83–N99": 3.02}, "largest_move_of_a_host_atom_angstrom": {"within 5 Å": 0.79, "beyond": 0.05}, "included_correction_for_periodic_images_eV": 0.33, "near_atoms_angstrom": {"Si321": [-0.07, 1.01, -0.28], "N99": [1.43, 0.14, -0.74], "N108": [-1.46, 0.13, -0.94], "N143": [-0.03, 0.98, 1.48], "H322": [1.38, 0.17, -1.75], "Ga116": [-1.58, -1.79, -0.35], "Ga123": [1.57, -1.84, -0.31], "Ga147": [1.59, 0.05, 2.22], "Ga156": [-1.63, 0.04, 2.24], "N101": [-0.01, 2.64, -0.94], "N132": [-1.59, -1.78, 1.58], "N139": [1.58, -1.79, 1.61], "N112": [0.0, -2.71, -1.01], "Ga92": [-1.57, 0.05, -2.96], "Ga120": [-3.19, 0.99, -0.35], "Ga119": [3.22, 1.01, -0.31], "Ga160": [-0.02, -2.72, 2.25], "Ga149": [-0.01, 2.83, 2.24], "N79": [-0.01, 0.97, -3.66], "Ga83": [1.62, 0.03, -3.75], "N75": [1.59, -1.84, -3.66], "N71": [3.23, 0.99, -3.66], "N35": [1.6, 0.04, -6.08]}}, {"charge": "+1", "net_spin_moment_mu_B": 1, "atoms": [{"atom": "Si321", "bonds_angstrom": {"N108": 1.789, "N99": 1.789, "N101": 1.79, "N143": 1.804}, "bond_angles_degrees": [107.5, 108.3, 108.3, 110.6, 110.6, 111.3], "iao_charge": 1.41}, {"atom": "H322", "bonds_angstrom": {}, "iao_charge": 0.04}], "new_bonds_angstrom": {"N99–Si321": 1.79, "N101–Si321": 1.79, "N108–Si321": 1.79, "N143–Si321": 1.8}, "largest_move_of_a_host_atom_angstrom": {"within 5 Å": 0.18, "beyond": 0.03}, "hirshfeld_spins": {"H322": 0.34, "N143": 0.07, "N132": 0.06, "N139": 0.06}, "hyperfine_couplings_MHz": [{"atom": "H322", "isotope": "H-1", "isotropic": 1179.1, "principal_values": [1177.2, 1178.5, 1181.6]}, {"atom": "N132", "isotope": "N-14", "isotropic": 14.3, "principal_values": [11.0, 11.0, 20.9]}, {"atom": "N143", "isotope": "N-14", "isotropic": 14.1, "principal_values": [10.7, 10.7, 20.8]}, {"atom": "N139", "isotope": "N-14", "isotropic": 14.1, "principal_values": [10.9, 10.9, 20.6]}], "localised_orbitals": [{"eV": -0.18, "spin": "up", "filling": 1.0, "share_on_the_near_atoms": 0.72, "largest_shares": {"H322": 0.31, "N143": 0.07, "N132": 0.07, "N139": 0.07}}, {"eV": 2.43, "spin": "down", "filling": 0.0, "share_on_the_near_atoms": 0.8, "largest_shares": {"H322": 0.43}}], "included_correction_for_periodic_images_eV": 0.09}, {"charge": "0", "net_spin_moment_mu_B": 0, "atoms": [{"atom": "Si321", "bonds_angstrom": {"H322": 1.591, "N108": 1.82, "N99": 1.822, "N143": 1.829, "N101": 1.931}, "iao_charge": 1.33}, {"atom": "H322", "bonds_angstrom": {"Si321": 1.591, "Ga123": 1.941, "Ga116": 1.943}, "bond_angles_degrees": [103.6, 111.0, 111.1], "iao_charge": -0.26}], "new_bonds_angstrom": {"N99–Si321": 1.82, "N101–Si321": 1.93, "N108–Si321": 1.82, "Ga116–H322": 1.94, "Ga123–H322": 1.94, "N143–Si321": 1.83, "Si321–H322": 1.59}, "largest_move_of_a_host_atom_angstrom": {"within 5 Å": 0.26, "beyond": 0.06}, "localised_orbitals": [{"eV": 0.52, "spin": "both", "filling": 1.0, "share_on_the_near_atoms": 0.81, "largest_shares": {"H322": 0.32, "N99": 0.1, "N108": 0.1, "N143": 0.07}}], "included_correction_for_periodic_images_eV": 0.0}], "hydrogen's_vibrations_in_r²SCAN": {"charge": "+2", "stretches_with_only_that_bond's_atoms_moving_per_cm": [{"bond": "N99–H322", "length_angstrom": 1.013, "with_H": {"harmonic": 3509, "anharmonic_fundamental": 3365}, "with_D": {"harmonic": 2564, "anharmonic_fundamental": 2486}}], "harmonic_modes_of_its_H_with_all_other_atoms_held_per_cm": [600, 825, 3415], "their_zero_point_energy_eV": {"H": 0.3, "D": 0.212}}, "higher_forms_with_the_passivant": {"charge +2": {"HSE06": [{"eV_higher": 0.14, "net_spin_moment_mu_B": 0, "new_bonds_angstrom": {"N68–Ga116": 2.33, "N99–Si321": 1.78, "N101–Si321": 1.78, "N108–Si321": 1.79, "N132–H322": 1.01, "N143–Si321": 1.79}, "broken_bonds_angstrom": {"Ga116–N132": 2.94}}], "r²SCAN": [{"eV_higher": 0.03, "net_spin_moment_mu_B": 0, "new_bonds_angstrom": {"N99–Si321": 1.77, "N101–Si321": 1.8, "N101–H322": 1.01, "N108–Si321": 1.77, "N143–Si321": 1.76}, "broken_bonds_angstrom": {"Ga85–N101": 2.99}}, {"eV_higher": 0.13, "net_spin_moment_mu_B": 0, "new_bonds_angstrom": {"N99–Si321": 1.78, "N101–Si321": 1.78, "N108–Si321": 1.79, "Ga116–H322": 1.93, "N132–H322": 1.01, "N143–Si321": 1.79}, "broken_bonds_angstrom": {"Ga116–N132": 2.92}}, {"eV_higher": 0.23, "net_spin_moment_mu_B": 0, "new_bonds_angstrom": {"N99–Si321": 1.78, "N101–Si321": 1.77, "N108–Si321": 1.78, "N132–H322": 1.03, "N143–Si321": 1.8}}, {"eV_higher": 0.27, "net_spin_moment_mu_B": 0, "new_bonds_angstrom": {"N99–Si321": 1.78, "N101–Si321": 1.77, "N108–Si321": 1.79, "N132–H322": 1.03, "N143–Si321": 1.8}}, {"eV_higher": 0.34, "net_spin_moment_mu_B": 0, "new_bonds_angstrom": {"N99–Si321": 1.75, "N101–Si321": 1.77, "N108–Si321": 1.8, "N108–H322": 1.02, "Ga120–H322": 1.91, "N143–Si321": 1.78}, "broken_bonds_angstrom": {"N108–Ga120": 2.8}}]}, "charge 0": {"HSE06": [{"eV_higher": 0.08, "net_spin_moment_mu_B": 0, "new_bonds_angstrom": {"N99–Si321": 1.78, "N101–Si321": 1.78, "N108–Si321": 1.73, "Ga116–H322": 1.78, "Ga120–H322": 1.77, "Ga124–H322": 1.93, "N143–Si321": 1.8}}], "r²SCAN": [{"eV_higher": 0.05, "net_spin_moment_mu_B": 0, "new_bonds_angstrom": {"N99–Si321": 1.78, "N101–Si321": 1.78, "N108–Si321": 1.73, "Ga116–H322": 1.77, "Ga120–H322": 1.76, "Ga124–H322": 1.93, "N143–Si321": 1.8}}]}}, "run_times": ["r²SCAN relaxation in our DFT code, 19 runs (320 to 321 atoms): 90 to 454 s each on 16 vCPUs (AMD EPYC, Intel Xeon).", "search of the defect's forms with the learned potential PET-MAD, 7 runs (320 to 321 atoms): 201 to 818 s each on 16 vCPUs (AMD EPYC, Intel Xeon).", "r²SCAN single point with a search for lower states in our DFT code, 4 runs (320 to 321 atoms): 120 to 297 s each on 32 vCPUs (AMD EPYC, Intel Xeon).", "r²SCAN rough single points on the proposed forms in our DFT code, 22 runs (320 to 321 atoms): 57 to 428 s each on 16 vCPUs (AMD EPYC, AMD EPYC 9755, Intel Xeon, Intel Xeon 6975P-C, Intel Xeon Platinum 8488C).", "r²SCAN relaxation in our DFT code, 33 runs (320 to 321 atoms): 11 to 22 s each on one H100.", "relaxations with a learned potential, and not DFT, 19 runs (320 to 321 atoms): 7 to 25 s each on one shared H100.", "r²SCAN single point with a search for lower states in our DFT code, 5 runs (320 to 321 atoms): 15 to 18 s each on one H100.", "HSE06 relaxation in our DFT code (320 atoms): 226 s on 32 vCPUs (AMD EPYC).", "HSE06 single point with a search for lower states in our DFT code, 4 runs (320 to 321 atoms): 48 to 52 s each on one H200.", "HSE06 relaxation in our DFT code, 9 runs (320 to 321 atoms): 17 to 37 s each on one H100.", "HSE06 single point with a search for lower states in our DFT code, 4 runs (320 to 321 atoms): 52 to 59 s each on one H100.", "HISS single point with a search for lower states in our DFT code, 4 runs (320 to 321 atoms): 65 to 68 s each on one H100.", "HISS single point with a search for lower states in our DFT code (320 atoms): 78 s on one H200.", "TASK single point with a search for lower states in our DFT code, 4 runs (320 to 321 atoms): 15 to 19 s each on one H100.", "TASK single point with a search for lower states in our DFT code (320 atoms): 158 s on 32 vCPUs (AMD EPYC).", "r²SCAN displacements of hydrogen in our DFT code (321 atoms): 1,445 s on 16 vCPUs (AMD EPYC 9755).", "r²SCAN relaxation in our DFT code, 7 runs (321 atoms): 105 to 498 s each on 32 vCPUs (AMD EPYC, Intel Xeon).", "HSE06 relaxation in our DFT code, 4 runs (321 atoms): 16 to 28 s each on one H200."]}